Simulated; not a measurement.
{"film": "Ru", "face": "Ru(0001)", "precursor": "Ru(acac)2(CO)2", "co_reactants": ["H2"], "abbreviations": {"Hacac": "acetylacetone (enol), C5H8O2", "acac": "acetylacetonate, C5H7O2"}, "about": "A calculated cycle of thermal atomic layer deposition (ALD), in growth on one face of the film itself, so it says nothing of nucleation on another material. Its values are calculated, and use a measurement only where they say so. The precursor and the process may never have been tried, and volatility wasn't calculated. * marks an adsorbed species, (g) a gas and (s) a solid. Formulas show which atoms are joined, and no multiple bonds.", "caveat": "In rev-vdW-DF2's tests of this slab with Cl, CO and an adatom, a finer k-mesh than the energies' moved an energy of adsorption by up to 0.01 eV (0.5%), a wider cell (where the site was the same) by 0.01 eV (0.6%), and more held layers by 0.07 eV (3.3%), where the percentages are of those energies' mean size.", "series": ["Thermal ALD on Ru(0001) with H2, in which the metal's precursor changes", "Thermal ALD on Ru(0001) from Ru(acac)2(CO)2, in which the co-reactant changes", "Thermal ALD from Ru(acac)2(CO)2 and H2, in which the film or its face changes"], "conditions": "Ru(acac)2(CO)2 at 10 Pa for 2 s, then H2 at 100 Pa for 10 s, each followed by 5 s in vacuum.", "method": {"slab": "The slab was cut from the crystal at rev-vdW-DF2's lattice (a = 2.711, c = 4.276 Å), and is 6.4 Å thick, with its lowest 50% of atoms held.", "dft": "Plane-wave PAW DFT in our DFT code. Each adsorbed fragment and each step was calculated alone on a slab about 11 to 14 Å wide. Learned potentials proposed poses and paths, and rev-vdW-DF2 gave the structures and the adsorbates' harmonic vibrations. r²SCAN+rVV10, optB88-vdW and RPBE are single points on those. optB88-vdW is close kin to rev-vdW-DF2, so their agreement shows little. RPBE has no dispersion, and can leave a molecule unbound on those structures, which acts as a false barrier to its landing, so its kinetics means little for bulky precursors.", "network": "The steps were listed by rule: the loss of each ligand, the scissions of small fragments, chosen transfers of H and of ligands, and the ways to volatile products. A step outside that list may be faster. A metal complex or silane that any of our cycles doses is taken only in the pose in which it lands, even where a step makes it on the face. Some have a form that is lower by 0.2 to about 2 eV, so such a step can be far too slow. A larger ligand breaks down only by the one or two routes that a rough search with the learned potential PET-MAD found easiest, and takes H in one order. That choice matters: for one Ru precursor, adding other cycles' carbon fragments cut the growth 7 to 600 times, and the precursor's own deposition thousands of times.", "rates": "Harmonic transition-state theory, on the adsorbates' own modes less a saddle's lowest, with those under 50 cm⁻¹ raised to that, and ideal gases with their full entropy. There's no tunnelling, and equivalent paths count once. Diffusion and a molecule's landing in its adsorbed state are assumed to have no barrier. An atom joins or leaves a solid, with no barrier, as a bare adatom. On a flat face a lone one usually lies well above the solid, so the last ligand may leave more easily at a real step or island. A metal atom can also do so with one of the face's O, as at a kink, and in a further run with one halogen. Either can give etching, which may or may not be real. Where DFT's layers of a compound film's own elements, or of Al or Zn, gather into islands, atoms also pass straight between those and the solids, which can speed etching as well as growth, though a step's values are a lone adatom's. Other atoms first have to leave theirs.", "simulation": "Our own mean-field rate equations, with 15 sites a nm² and nothing fitted to measurements, ran from the clean face for up to 100 cycles. Residues can go on building up for thousands, so even a growth that isn't marked as still changing may later fall, or stop. By-products never return, one with a metal, Si or B but no C or H leaves no faster than its vapour pressure in that functional allows (where it isn't also a reactant, and the calculated solids and 100 Pa of O2 can make it up; RPBE's is often many powers of ten above the others', and can give false etching), and the face keeps its structure. In a cycle, residues stay on top and block the face, and a solid that their chemical potentials favour is only noted. The precursor was also run by itself, on the steps that all its cycles on this face share, and once more with its metal's carbides, nitrides, oxides and phosphides free to grow and one atomic layer of the film within reach. Any carbon of its own can also become graphite, with no barrier, in a third such run, and in no other. In those three its own O, and its N except on a nitride, are crowded as its other fragments are. No other solid has a surface of its own, so the model can miss the growth of an oxide that ends a real window. The cycles ended sooner only where they repeated exactly, or were very slow to integrate. Any others are marked as still changing if their deposit varied by over 5% plus 0.005 atoms a nm² in the last 30, unless they swing. A swing's mean can depend on the time steps. Bare foreign adatoms that are under 1e-20 a site name no solid, unless the face also holds islands of them, or bare carbon chains.", "crowding": "A fragment's binding weakens as in DFT's layers of it, or of one with the same two or more atoms other than H, and steeply beyond the densest, which a small cell can make too sharp for a large ligand. Any other, and NH3, is raised by the layer's spreading pressure times its van der Waals footprint, and if it's volatile by at most its binding. Any attraction in DFT's layers is left out, unless single atoms gather into islands. A gas with a calculated vapour pressure counts as volatile above 1e-4 Pa, a sharp switch that can itself start or stop the growth. Only this cycle's own layers lend their curves, so another cycle on this face may crowd the same fragment differently. A molecule that may lie on top of the layer takes almost no room, so one that evaporates slowly can pile up past a layer. A metal complex's saddle is raised as its reactants are, and any other by the mean of its two sides. There are no hydrogen bonds between unlike species, so NH3 and H2O are hindered too much. In 5678 of our rev-vdW-DF2 calculations of a fragment or a saddle in a layer of another, made after this rule was chosen, the mean rise was 0.52 eV, and 0.80 eV by this rule, whose mean error was 0.50 eV (77% of the rises' mean size). 40% of those layers were of O, CO, Cl or F, and 75% on pure metals. A full layer can jam, since a step's products need their whole size in it, which can give a false lack of growth. Growth can be very sensitive to those sizes: making one residue 7% smaller cut one cycle's a hundredfold, and giving fragments that differ only in H their own sizes, in place of one, moved some onsets by over 200 K, in several functionals alike. The model also assumes that H crowds only H, that bare metal atoms crowd only each other, that a co-reactant's own O, N, halogen, Si, B, Al or Zn species crowd only each other (but for O beside a halide or oxide precursor), and that all the rest crowd each other. In DFT's layers those groups do crowd each other. The assumption stands in for a real layer's defects and for reactions on top of it, so the groups' amounts can add up to more than a real face holds. One further run has a single group. Where a layer was calculated in two cells, and its lone fragment binds more strongly in the wider one than in the narrower, that gain is left out, as is any smaller repulsion."}, "checks_against_measurements": ["This model missed our pass mark against published processes (70% of each outcome right, and temperatures within 50 K, better than guessing their median and 75% in order). So did an earlier version, whose cases guided its changes. It ran at its own doses, on flat faces, and is fitted to no case, but wasn't built blind to any. Growth counted, self-limited or not, at any temperature that the paper tried, unless one foreign solid stayed favoured. The figures are rev-vdW-DF2's. Its new cases are too few for a pass. Of 6 processes that grew the metal, it grew it in 3, but all of those are just old cases with one more dose. In 6 that grew an oxide or a nitride, it grew no metal, but nothing else either. For 7 precursors, its temperatures of decomposition were a mean 219 K from the published ones (42% of the absolute temperature; +162 K with its sign), or 120 K (23%; +40 K) if their carbon can become graphite, against 85 K for guessing their median. Many of the published ones are only upper bounds, and one is disputed. On the old cases, which are no test of the changes, it grew the metal in 19 of the 24 that did (RPBE in 4, and rev-vdW-DF2 in 2 if every adsorbate crowds every other), and wrongly in 3 of the 11 that didn't. It was off by 78 K (16%; +58 K) in 18 lowest reported temperatures of growth, against 47 K for guessing, and by 267 K (50%; +255 K) in 8 of decomposition, or 126 K (24%; +37 K) with graphite, against 86 K. Temperatures outside 50 to 650 °C count as those ends, and without graphite 9 of the 15 precursors didn't decompose below 650 °C. Most of the processes that grew the metal burn the ligands of Ru, Rh or Ir, and none confirms the model's growth from a chloride, or of a silicide or an aluminide.", "Against the tabulated enthalpies of 26 whole reactions of 12 precursors (halides, carbonyls and RuO₄), for each molecule of precursor, the mean absolute error was 1.57 eV (47% of the mean size) in rev-vdW-DF2, 1.59 (47%) in r²SCAN+rVV10, 1.94 (57%) in optB88-vdW and 1.76 (52%) in RPBE. Every one was too far uphill in every method, so the methods' spread doesn't show this error. VASP repeated three of them in all but RPBE, and was a further 0.05 to 0.36 eV uphill (2% to 13% of the error). In rev-vdW-DF2, 93 differences between them of over 0.3 eV (5.1 on average) were 15% off, and 95% had the right sign. So rev-vdW-DF2 missed our pass mark (0.5 eV and 15%). For 3 that burn two precursors' ligands, the mean absolute error was 5.53 eV (8.9% of the mean size) in rev-vdW-DF2, 4.46 (7.1%) in r²SCAN+rVV10, 5.67 (9.1%) in optB88-vdW and 4.88 (7.8%) in RPBE. So rev-vdW-DF2 missed our pass mark (the same).", "Against 15 barriers of small molecules on Ru, Rh, Ir and NiAl, derived from measurements (three are those of functionals that match molecular beams, one of them RPBE), the mean absolute error was 0.41 eV (46% of the mean size) in rev-vdW-DF2, 0.50 (55%) in r²SCAN+rVV10, 0.35 (39%) in optB88-vdW and 0.16 (18%) in RPBE. On average rev-vdW-DF2 put the 7 from the gas 0.56 eV (77%) too low, the 5 splittings on the surface 0.29 eV (31%) too low and the 3 recombinations 0.28 eV (22%) too high. In rev-vdW-DF2, 29 differences between them of over 0.2 eV (0.87 on average) were 58% off, and 86% had the right sign. So rev-vdW-DF2 missed our pass mark (0.2 eV and 25%, with differences under 50% off and 85% right in sign). RPBE met it. Trends between faces are barely tested. No measured case had a halogen, a precursor or a large ligand, or was on Mo or a silicide.", "Against 9 binding energies of H, O and small molecules on Ru, Rh and Ir, derived from measurements, the mean absolute error was 0.33 eV (29% of the mean size) in rev-vdW-DF2, 0.49 (43%) in r²SCAN+rVV10, 0.33 (29%) in optB88-vdW and 0.29 (25%) in RPBE. In rev-vdW-DF2, all of them were too strong. RPBE's error is mostly that of NH₃ and two alkanes, which it binds too weakly or not at all. In rev-vdW-DF2, 7 differences between them of over 0.2 eV (0.61 on average) were 25% off, and 100% had the right sign. So rev-vdW-DF2 missed our pass mark (0.2 eV and 25%, with differences under 50% off and 85% right in sign). Trends between faces are barely tested. No measured case had a halogen, a precursor or a large ligand, or was on Mo or a compound."], "this_network": {"fragments": 59, "steps": {"with a saddle": 86, "with no saddle on their lowest proposed path": 3, "with an estimated top": 1}, "layers": 11}, "how_steps_are_given": "Each functional's list is the reaction energy and the barrier (electronic, in eV), and log10 of the rate constant per second at 200, 300 and 400 °C. All are for the bare face, and count from reactants that lie apart, so crowding changes them. A rate is the constant times each reactant's coverage, and a landing's is for one site at its dose's pressure. The bonds and the prefactor are rev-vdW-DF2's, and the prefactor goes with the electronic barrier at 300 °C. The lists of fastest steps rank only scissions, chosen transfers and desorption, and not additions or most other reverse steps, which may be faster.", "cycle": {"simulation": "rev-vdW-DF2's at 300 °C", "outcome": "self-limited growth, with solid C favoured", "its last cycle's balance for each Ru atom, to two figures, without traces but with side reactions, which an endless supply of gas can make huge": "Ru(acac)2(CO)2(g) + 2 H2(g) → Ru(s) + 1.5 C2H4(g) + 6 CO(g) + 3 CH4(g)", "route": "One closed route along that cycle's net flows, for one unit of Ru. Others run beside it, so its net reaction needn't be the balance.", "net": {"reaction": "Ru(acac)2(CO)2(g) + 5 H2(g) → Ru(s) + 6 CO(g) + 6 CH4(g)", "electronic energy, and free energy at 200, 300 and 400 °C with each gas at 1 bar, in eV": {"rev-vdW-DF2": [2.1, -2.55, -3.54, -4.5], "r²SCAN+rVV10": [2.22, -2.43, -3.41, -4.37], "optB88-vdW": [2.01, -2.64, -3.63, -4.59], "RPBE": [-0.15, -4.8, -5.79, -6.75]}, "agreement": "The functionals agree on the sign at 300 °C, where they differ by up to 2.38 eV, or 58% of its mean size.", "by_other_methods": {"about": "Enthalpy at 298 K, partly from measurement. The gases and the solid's free atoms are in each method, in Gaussians, with rev-vdW-DF2's vibrations. The atoms condense by their elements' measured enthalpies of sublimation (CRC Handbook, 2000), and a compound forms from its elements in rev-vdW-DF2. It has no spin–orbit coupling, whose lowering of a heavy atom would put deposition further downhill. No rate or simulation uses it. Against the tabulated enthalpies of 12 reductions of gaseous halides and oxides by H₂, the mean absolute error was 0.46 eV (20% of the mean size) in ωB97M-V, 0.55 (23%) in ωB97M(2) and 0.35 (15%) in CCSD(T). So ωB97M-V missed our pass mark (0.5 eV and 15%). On the 26 reactions by which the slabs' methods were checked, the mean absolute error was 0.72 eV (21% of the mean size) in ωB97M-V, 0.85 (25%) in ωB97M(2) and 0.32 (9.4%) in CCSD(T). On the 3 that burn ligands, the mean absolute error was 1.68 eV (2.7% of the mean size) in ωB97M-V, 1.68 (2.7%) in ωB97M(2) and 0.32 (2.1%) in CCSD(T) (on the 1 that gave a value). No scored case had Rh or Ir.", "enthalpy_at_25_°C_eV": {"CCSD(T)": -0.41, "ωB97M-V": -0.53, "ωB97M(2)": 0.0}}}, "doses": [{"dose": "Ru(acac)2(CO)2", "sum": "Ru(acac)2(CO)2(g) → Ru(s) + 6 CO(g) + 4 H2(g) + 6 CH*", "steps": [{"step": "Ru(acac)2(CO)2(g) → Ru(acac)2(CO)2*", "rev-vdW-DF2": [-2.88, 0.0, 3.6, 3.6, 3.6], "r²SCAN+rVV10": [-3.7, 0.0, 3.6, 3.6, 3.6], "optB88-vdW": [-2.76, 0.0, 3.6, 3.6, 3.6], "RPBE": [0.52, 0.52, -9.6, -8.7, -8.1]}, {"step": "Ru(acac)2(CO)2* → Ru(CH3C(O)CHC(CH2)O)(acac)(CO)2* + H*", "rev-vdW-DF2": [-1.63, 0.04, 13.0, 13.1, 13.1], "r²SCAN+rVV10": [-1.8, 0.05, 13.0, 13.1, 13.1], "optB88-vdW": [-1.52, 0.07, 13.0, 13.0, 13.0], "RPBE": [-0.78, 0.06, 13.0, 13.0, 13.1], "bonds_at_the_saddle": "C–H 1.41 Å", "log10_prefactor": 13.4}, {"step": "Ru(CH3C(O)CHC(CH2)O)(acac)(CO)2* → Ru(acac)(CO)2* + CH3C(O)CHC(CH2)O*", "note": "Its lowest proposed path had no saddle. Any further barrier is the height of a pose on that path over the lowest one.", "rev-vdW-DF2": [-0.63, 0.51, 7.4, 8.4, 9.0], "r²SCAN+rVV10": [-0.58, 0.58, 6.7, 7.7, 8.5], "optB88-vdW": [-0.45, 0.52, 7.3, 8.3, 8.9], "RPBE": [-0.52, 0.57, 6.7, 7.8, 8.5], "log10_prefactor": 12.8}, {"step": "Ru(acac)(CO)2* → Ru(acac)(CO)* + CO*", "rev-vdW-DF2": [0.14, 0.37, 10.6, 11.3, 11.9], "r²SCAN+rVV10": [0.18, 0.37, 10.5, 11.3, 11.8], "optB88-vdW": [-0.04, 0.27, 11.5, 12.1, 12.5], "RPBE": [-0.89, 0.07, 13.0, 13.1, 13.1], "bonds_at_the_saddle": "Ru–C 2.89 Å", "log10_prefactor": 14.5}, {"step": "Ru(acac)(CO)* → Ru(acac)* + CO*", "rev-vdW-DF2": [0.16, 0.18, 10.5, 10.7, 10.9], "r²SCAN+rVV10": [0.18, 0.18, 11.6, 11.6, 11.6], "optB88-vdW": [0.14, 0.27, 9.5, 9.9, 10.2], "RPBE": [0.0, 0.83, 3.6, 5.0, 6.0], "bonds_at_the_saddle": "Ru–C 2.34 Å", "log10_prefactor": 12.3}, {"step": "Ru(acac)* → Ru(CH3C(O)CHC(CH2)O)* + H*", "rev-vdW-DF2": [-0.72, 0.23, 10.7, 10.9, 11.0], "r²SCAN+rVV10": [-0.91, 0.08, 12.4, 12.2, 12.1], "optB88-vdW": [-0.56, 0.43, 8.6, 9.2, 9.5], "RPBE": [0.11, 1.06, 1.9, 3.6, 4.8], "bonds_at_the_saddle": "C–H 1.39 Å", "log10_prefactor": 12.9}, {"step": "Ru(CH3C(O)CHC(CH2)O)* → Ru* + CH3C(O)CHC(CH2)O*", "rev-vdW-DF2": [-0.05, 0.51, 7.1, 8.0, 8.7], "r²SCAN+rVV10": [-0.1, 0.51, 7.1, 8.0, 8.7], "optB88-vdW": [0.04, 0.51, 7.1, 8.0, 8.7], "RPBE": [0.18, 0.55, 6.7, 7.7, 8.4], "bonds_at_the_saddle": "Ru–O 2.33 Å", "log10_prefactor": 12.5}, {"step": "CH3C(O)CHC(CH2)O* → CH2C(O)CHC(CH2)O* + H*", "times": "2", "rev-vdW-DF2": [-0.6, 0.17, 11.9, 12.1, 12.2], "r²SCAN+rVV10": [-0.65, 0.18, 11.8, 12.0, 12.1], "optB88-vdW": [-0.53, 0.25, 11.0, 11.3, 11.5], "RPBE": [-0.47, 0.27, 10.9, 11.2, 11.4], "bonds_at_the_saddle": "C–H 1.44 Å", "log10_prefactor": 13.5}, {"step": "CH2C(O)CHC(CH2)O* → CH2C(O)CHC(CH)O* + H*", "times": "2", "rev-vdW-DF2": [0.43, 0.96, 4.6, 6.2, 7.2], "r²SCAN+rVV10": [0.42, 0.98, 4.4, 6.0, 7.1], "optB88-vdW": [0.56, 1.09, 3.3, 5.0, 6.3], "RPBE": [0.59, 1.13, 2.9, 4.7, 6.0], "bonds_at_the_saddle": "C–H 1.65 Å", "log10_prefactor": 14.6}, {"step": "CH2C(O)CHC(CH)O* → CH2C(O)CHC(C)O* + H*", "times": "2", "rev-vdW-DF2": [-0.2, 0.45, 9.4, 10.1, 10.6], "r²SCAN+rVV10": [-0.29, 0.41, 9.9, 10.5, 10.9], "optB88-vdW": [-0.16, 0.5, 8.9, 9.7, 10.2], "RPBE": [-0.2, 0.45, 9.4, 10.1, 10.5], "bonds_at_the_saddle": "C–H 1.62 Å", "log10_prefactor": 14.0}, {"step": "CH2C(O)CHC(C)O* → CH2C(CH)O* + CCO*", "times": "2", "rev-vdW-DF2": [0.13, 0.92, 5.1, 6.7, 7.9], "r²SCAN+rVV10": [0.21, 1.06, 3.6, 5.5, 6.9], "optB88-vdW": [0.12, 0.91, 5.2, 6.8, 8.0], "RPBE": [-0.25, 0.66, 7.9, 9.1, 9.9], "bonds_at_the_saddle": "C–C 1.93 Å", "log10_prefactor": 14.9}, {"step": "CH2C(CH)O* → CH2C(C)O* + H*", "times": "2", "rev-vdW-DF2": [-0.27, 0.37, 10.2, 10.7, 11.1], "r²SCAN+rVV10": [-0.33, 0.36, 10.3, 10.8, 11.2], "optB88-vdW": [-0.23, 0.41, 9.7, 10.3, 10.8], "RPBE": [-0.22, 0.41, 9.7, 10.3, 10.8], "bonds_at_the_saddle": "C–H 1.61 Å", "log10_prefactor": 14.0}, {"step": "CH2C(C)O* → CCO* + CH2*", "times": "2", "rev-vdW-DF2": [-0.27, 0.54, 8.8, 9.7, 10.3], "r²SCAN+rVV10": [-0.24, 0.63, 7.9, 9.0, 9.7], "optB88-vdW": [-0.24, 0.61, 8.1, 9.1, 9.8], "RPBE": [-0.49, 0.41, 10.3, 10.9, 11.3], "bonds_at_the_saddle": "C–C 1.91 Å", "log10_prefactor": 14.5}, {"step": "CCO* → CO* + C*", "times": "4", "rev-vdW-DF2": [-0.63, 0.38, 9.0, 9.6, 10.0], "r²SCAN+rVV10": [-0.81, 0.31, 9.7, 10.2, 10.6], "optB88-vdW": [-0.62, 0.43, 8.4, 9.2, 9.7], "RPBE": [-0.59, 0.44, 8.4, 9.1, 9.6], "bonds_at_the_saddle": "C–C 1.76 Å", "log10_prefactor": 13.0}, {"step": "CO* → CO(g)", "times": "6", "rev-vdW-DF2": [2.03, 2.03, -5.3, -1.7, 0.8], "r²SCAN+rVV10": [2.22, 2.22, -7.3, -3.4, -0.6], "optB88-vdW": [1.99, 1.99, -4.8, -1.3, 1.1], "RPBE": [1.65, 1.65, -1.2, 1.7, 3.7], "log10_prefactor": 16.2}, {"step": "CH2* → CH* + H*", "times": "2", "rev-vdW-DF2": [-0.59, 0.07, 12.9, 12.9, 13.0], "r²SCAN+rVV10": [-0.65, 0.06, 13.0, 13.0, 13.0], "optB88-vdW": [-0.57, 0.08, 12.7, 12.8, 12.8], "RPBE": [-0.55, 0.07, 12.8, 12.9, 12.9], "bonds_at_the_saddle": "C–H 1.50 Å", "log10_prefactor": 13.5}, {"step": "C* + H* → CH*", "times": "4", "rev-vdW-DF2": [-0.05, 0.79, 4.9, 6.4, 7.5], "r²SCAN+rVV10": [0.04, 0.86, 4.2, 5.8, 7.0], "optB88-vdW": [-0.11, 0.79, 5.0, 6.4, 7.5], "RPBE": [-0.12, 0.78, 5.1, 6.6, 7.6], "bonds_at_the_saddle": "C–H 1.62 Å", "log10_prefactor": 13.4}, {"step": "2 H* → H2*, with no saddle by assumption", "times": "4", "note": "Many starts of H2* fell apart as they relaxed on the learned potential PET-MAD, so the simulation lets it split and rejoin with no saddle, beside any path that has one. DFT didn't test that.", "reaction_energy_eV": {"rev-vdW-DF2": 0.71, "r²SCAN+rVV10": 0.77, "optB88-vdW": 0.67, "RPBE": 0.66}}, {"step": "H2* → H2(g)", "times": "4", "rev-vdW-DF2": [0.52, 0.52, 9.1, 9.9, 10.5], "r²SCAN+rVV10": [0.69, 0.69, 7.3, 8.5, 9.3], "optB88-vdW": [0.44, 0.44, 9.9, 10.6, 11.1], "RPBE": [0.28, 0.28, 11.6, 12.0, 12.3], "log10_prefactor": 14.5}, {"step": "Ru* → Ru(s)", "reaction_energy_eV": {"rev-vdW-DF2": -1.34, "r²SCAN+rVV10": -1.37, "optB88-vdW": -1.26, "RPBE": -1.24}}]}, {"dose": "H2", "sum": "9 H2(g) + 6 CH* → 6 CH4(g)", "steps": [{"step": "H2(g) → H2*", "times": "9", "rev-vdW-DF2": [-0.52, 0.0, 5.8, 5.7, 5.7], "r²SCAN+rVV10": [-0.69, 0.0, 5.8, 5.7, 5.7], "optB88-vdW": [-0.44, 0.0, 5.8, 5.7, 5.7], "RPBE": [-0.28, 0.0, 5.8, 5.7, 5.7]}, {"step": "H2* → 2 H*, with no saddle by assumption", "times": "9", "note": "Many starts of H2* fell apart as they relaxed on the learned potential PET-MAD, so the simulation lets it split and rejoin with no saddle, beside any path that has one. DFT didn't test that.", "reaction_energy_eV": {"rev-vdW-DF2": -0.71, "r²SCAN+rVV10": -0.77, "optB88-vdW": -0.67, "RPBE": -0.66}}, {"step": "CH* + H* → CH2*", "times": "6", "rev-vdW-DF2": [0.59, 0.66, 6.1, 7.4, 8.2], "r²SCAN+rVV10": [0.65, 0.71, 5.5, 6.9, 7.8], "optB88-vdW": [0.57, 0.66, 6.1, 7.4, 8.2], "RPBE": [0.55, 0.62, 6.5, 7.7, 8.5], "bonds_at_the_saddle": "C–H 1.50 Å", "log10_prefactor": 13.1}, {"step": "CH2* + H* → CH3*", "times": "6", "rev-vdW-DF2": [0.19, 0.63, 6.2, 7.4, 8.3], "r²SCAN+rVV10": [0.24, 0.67, 5.7, 7.0, 7.9], "optB88-vdW": [0.13, 0.62, 6.3, 7.5, 8.4], "RPBE": [0.12, 0.6, 6.5, 7.7, 8.5], "bonds_at_the_saddle": "C–H 1.59 Å", "log10_prefactor": 12.9}, {"step": "CH3* + H* → CH4*", "times": "6", "rev-vdW-DF2": [0.52, 1.16, 1.8, 4.1, 5.7], "r²SCAN+rVV10": [0.67, 1.28, 0.6, 3.1, 4.8], "optB88-vdW": [0.31, 1.06, 2.9, 5.0, 6.5], "RPBE": [-0.01, 0.96, 4.0, 5.9, 7.2], "bonds_at_the_saddle": "C–H 1.56 Å", "log10_prefactor": 14.3}, {"step": "CH4* → CH4(g)", "times": "6", "rev-vdW-DF2": [0.13, 0.13, 11.4, 11.4, 11.4], "r²SCAN+rVV10": [0.18, 0.18, 10.8, 10.9, 11.0], "optB88-vdW": [0.16, 0.16, 10.9, 11.1, 11.1], "RPBE": [-0.11, 0.0, 13.0, 13.1, 13.1], "log10_prefactor": 12.5}]}]}, "competing_reactions": {"fastest_steps_of_each_reactant_and_ligand": {"Ru(acac)2(CO)2*": [{"step": "Ru(acac)2(CO)2* → Ru(CH3C(O)CHC(CH2)O)(acac)(CO)2* + H*", "values": "as above"}, {"step": "Ru(acac)2(CO)2* → Ru(acac)2(CO)* + CO*", "rev-vdW-DF2": [-1.41, 0.1, 11.3, 11.6, 11.8], "r²SCAN+rVV10": [-1.51, 0.24, 9.8, 10.4, 10.8], "optB88-vdW": [-1.33, 0.02, 12.2, 12.3, 12.4], "RPBE": [-0.73, 0.04, 12.0, 12.2, 12.3], "bonds_at_the_saddle": "Ru–C 2.38 Å", "log10_prefactor": 12.5}, {"step": "Ru(acac)2(CO)2* → Ru(acac)(CO)2* + acac*", "note": "Its top is the highest of several saddles.", "rev-vdW-DF2": [-1.73, 0.7, 5.7, 7.0, 8.0], "r²SCAN+rVV10": [-1.67, 0.76, 5.0, 6.5, 7.6], "optB88-vdW": [-1.52, 0.62, 6.5, 7.7, 8.6], "RPBE": [-0.88, 0.78, 4.8, 6.3, 7.4], "bonds_at_the_saddle": "Ru–O 2.09 Å", "log10_prefactor": 13.2}, {"step": "Ru(acac)2(CO)2* → Ru(acac)2(CO)2(g)", "rev-vdW-DF2": [2.88, 2.88, -10.0, -4.5, -0.7], "r²SCAN+rVV10": [3.7, 3.7, -18.8, -11.7, -6.8], "optB88-vdW": [2.76, 2.76, -8.8, -3.5, 0.2], "RPBE": [-0.52, 0.0, 13.0, 13.1, 13.1], "log10_prefactor": 20.8}], "H2*": [{"step": "H2* → 2 H*", "rev-vdW-DF2": [-0.71, 0.04, 13.0, 13.1, 13.1], "r²SCAN+rVV10": [-0.77, 0.02, 13.0, 13.1, 13.1], "optB88-vdW": [-0.67, 0.05, 13.0, 13.1, 13.1], "RPBE": [-0.66, 0.04, 13.0, 13.1, 13.1], "bonds_at_the_saddle": "H–H 1.18 Å", "log10_prefactor": 13.4}, {"step": "H2* → H2(g)", "values": "as above"}], "acac*": [{"step": "acac* → CH3C(O)CHC(CH2)O* + H*", "rev-vdW-DF2": [-0.54, 0.24, 12.0, 12.2, 12.4], "r²SCAN+rVV10": [-0.72, 0.12, 13.0, 13.1, 13.1], "optB88-vdW": [-0.45, 0.34, 11.0, 11.4, 11.7], "RPBE": [-0.41, 0.34, 11.0, 11.4, 11.7], "bonds_at_the_saddle": "C–H 1.43 Å", "log10_prefactor": 14.4}], "CO*": [{"step": "CO* → CO(g)", "values": "as above"}, {"step": "CO* → C* + O*", "rev-vdW-DF2": [-0.25, 2.03, -8.7, -5.1, -2.5], "r²SCAN+rVV10": [-0.44, 2.07, -9.1, -5.4, -2.8], "optB88-vdW": [-0.18, 2.13, -9.8, -5.9, -3.2], "RPBE": [0.21, 2.42, -12.9, -8.5, -5.4], "bonds_at_the_saddle": "C–O 1.77 Å", "log10_prefactor": 12.8}]}, "the_precursor_alone": {"about": "One dose and purge of the precursor on the clean face at 400 °C, in rev-vdW-DF2's simulation.", "gases_given_off_less_taken_up_per_nm2": {"H2(g)": 13, "CO(g)": 11, "Ru(acac)2(CO)2(g)": -1.9}, "left_on_each_nm2": {"C2*": 5.2, "C*": 0.55, "CHC*": 0.12, "CH*": 0.067}, "one_of_its_routes": "Ru(acac)2(CO)2(g) → Ru(s) + 6 CO(g) + 7 H2(g) + 3 C2*", "steps": [{"step": "Ru(acac)2(CO)2(g) → Ru(acac)2(CO)2*", "values": "as above"}, {"step": "Ru(acac)2(CO)2* → Ru(CH3C(O)CHC(CH2)O)(acac)(CO)2* + H*", "values": "as above"}, {"step": "Ru(CH3C(O)CHC(CH2)O)(acac)(CO)2* → Ru(acac)(CO)2* + CH3C(O)CHC(CH2)O*", "values": "as above"}, {"step": "Ru(acac)(CO)2* → Ru(acac)(CO)* + CO*", "values": "as above"}, {"step": "Ru(acac)(CO)* → Ru(acac)* + CO*", "values": "as above"}, {"step": "Ru(acac)* → Ru(CH3C(O)CHC(CH2)O)* + H*", "values": "as above"}, {"step": "Ru(CH3C(O)CHC(CH2)O)* → Ru* + CH3C(O)CHC(CH2)O*", "values": "as above"}, {"step": "CH3C(O)CHC(CH2)O* → CH2C(O)CHC(CH2)O* + H*", "times": "2", "values": "as above"}, {"step": "CH2C(O)CHC(CH2)O* → CH2C(O)CHC(CH)O* + H*", "times": "2", "values": "as above"}, {"step": "CH2C(O)CHC(CH)O* → CH2C(O)CHC(C)O* + H*", "times": "2", "values": "as above"}, {"step": "CH2C(O)CHC(C)O* → CH2C(CH)O* + CCO*", "times": "2", "values": "as above"}, {"step": "CH2C(CH)O* → CH2C(C)O* + H*", "times": "2", "values": "as above"}, {"step": "CH2C(C)O* → CCO* + CH2*", "times": "2", "values": "as above"}, {"step": "CCO* → CO* + C*", "times": "4", "values": "as above"}, {"step": "CO* → CO(g)", "times": "6", "values": "as above"}, {"step": "CH2* → CH* + H*", "times": "2", "values": "as above"}, {"step": "Ru* → Ru(s)", "values": "as above"}, {"step": "CH* + C* → CHC*", "times": "3", "rev-vdW-DF2": [0.3, 1.35, -1.4, 1.1, 2.9], "r²SCAN+rVV10": [0.41, 1.48, -2.8, 0.0, 1.9], "optB88-vdW": [0.32, 1.36, -1.5, 1.1, 2.8], "RPBE": [0.26, 1.31, -0.9, 1.5, 3.2], "bonds_at_the_saddle": "C–C 2.12 Å", "log10_prefactor": 13.0}, {"step": "CHC* → C2* + H*", "times": "3", "rev-vdW-DF2": [0.48, 1.31, 0.7, 2.9, 4.5], "r²SCAN+rVV10": [0.42, 1.31, 0.7, 2.9, 4.5], "optB88-vdW": [0.52, 1.35, 0.3, 2.6, 4.2], "RPBE": [0.55, 1.37, 0.0, 2.4, 4.0], "bonds_at_the_saddle": "C–H 1.60 Å", "log10_prefactor": 14.4}, {"step": "C* + H* → CH*", "values": "as above"}, {"step": "2 H* → H2*, with no saddle by assumption", "times": "7", "values": "as above"}, {"step": "H2* → H2(g)", "times": "7", "values": "as above"}]}, "by_thermodynamics": {"about": "Each reactant's most favourable overall reaction by itself or with the film, whatever its rate, among the calculated solids and this network's gases, by rev-vdW-DF2's free energy at 300 °C.", "Ru(acac)2(CO)2": {"reaction": "Ru(acac)2(CO)2(g) → Ru(s) + 11/2 C(s) + 3 CO2(g) + 7/2 CH4(g)", "electronic energy, and free energy at 200, 300 and 400 °C with each gas at 1 bar, in eV": {"rev-vdW-DF2": [-3.04, -6.67, -7.35, -8.02], "r²SCAN+rVV10": [-2.85, -6.47, -7.16, -7.82], "optB88-vdW": [-2.87, -6.49, -7.18, -7.85], "RPBE": [-3.36, -6.99, -7.67, -8.34]}, "agreement": "The functionals agree on the sign at 300 °C, where they differ by up to 0.51 eV, or 7% of its mean size."}, "H2": "none"}, "decomposition_in_the_gas": {"method": "Single points in Gaussian bases in our DFT code, on PBE0-D3(BJ) structures, for the single steps that a search with the learned potential OrbMol-v2 found likeliest. Saddles have transition-state theory's rates, and bonds that break without one a ceiling, from rejoining at every collision. The rates are for 10 Pa of the vapour in 100 Pa of N2, and are forward ones alone, so less is lost where the products rejoin. Surfaces, chains and routes of several steps aren't counted, and can be far faster. Against 5 measured rates of silanes' and aluminium alkyls' eliminations at high pressure, the rates were off by a mean factor of 18.1 in ωB97M-V, 19.8 in PBE0-D3(BJ) and 86.0 in r²SCAN-D4. As free-energy barriers, in ωB97M-V, 8 differences between them of over 0.2 eV (0.68 on average) were 29% off, and 100% had the right sign. So ωB97M-V missed our pass mark (tenfold, with differences under 50% off and 85% right in sign). No transition metal's rate was checked, nor the slowing at low pressure. These rates aren't in the simulation.", "Ru(acac)2(CO)2": {"fastest_at_400_°C": "Ru(acac)2(CO)2 → Ru(acac)2(CO) + CO", "log10 of a ceiling on the calculated channels' forward rate per second at 200, 300 and 400 °C": {"ωB97M-V": [0.8, 3.8, 5.8], "PBE0-D3(BJ)": [-1.2, 2.2, 4.5], "r²SCAN-D4": [-3.8, 0.0, 2.6], "ωB97M(2)": [-1.1, 2.2, 4.6], "CCSD(T)": [-0.4, 2.8, 5.1]}}, "H2": {"fastest_at_400_°C": "H2 → 2 H", "log10 of a ceiling on the calculated channels' forward rate per second at 200, 300 and 400 °C": {"ωB97M-V": [-39.8, -31.6, -25.8], "PBE0-D3(BJ)": [-38.0, -30.1, -24.5], "r²SCAN-D4": [-39.4, -31.3, -25.6], "ωB97M(2)": [-39.8, -31.6, -25.8], "CCSD(T)": [-40.2, -31.9, -26.1]}}}}, "simulated_growth": {"about": "Simulated every 25 °C. Growth is the metal's atoms a nm² in the last cycle, and counts from 0.15. It's unlimited, as in chemical vapour deposition, if it's over 30 or if a dose of the precursor by itself still deposits over a quarter as much after 200 to 1,900 s of it, on the shared steps, which lack any traps or routes that this cycle's add. That deposit may then still be changing, by tenfold or more. What one reactant deposits otherwise is named at about that share, and etching is a net loss of the metal. Such rates assume an endless supply of gas. Self-limited growth needn't be saturated, since the cycle may clear the residues that stop a reactant by itself. A window is where growth is self-limited, the metal's share of the deposit is within 9 at.% of the film's, the precursor doesn't go on depositing with its residues, and no foreign solid is named. One is named only if it's favoured at the end of every dose (in unlimited growth, of the precursor's), among the elements and the incomplete set of compounds, nearly all binary, that were calculated. The face also has to hold over one atom a nm² of each of its foreign elements, even if only in whole ligands, so a solid may be favoured within a window too. Of several, the one that gains most for each of its atoms is named, though another may be more stable. All four functionals put every checked deposition from a halide, a carbonyl or RuO4 too far uphill, by about half of its enthalpy's mean size, so a lack of growth, or etching, may be false even where they agree.", "doubt": "The precursor's carbon has no sink in the model's main runs, so any that stays shuts the face, and limits the growth by assumption. A lack of deposition by the precursor alone, or a window's upper end, is therefore no sign that it's stable. In the other limit, if its carbon can also become graphite with no barrier, which may be too easy, the precursor alone first goes on depositing at 175 °C in rev-vdW-DF2. Only bare C atoms and chains become graphite, so any other fragments can jam the face, and delay that by over 100 K.", "rev-vdW-DF2": {"outcomes": {"50 to 150 °C": "no growth of Ru, with solid C favoured", "175 to 650 °C": "self-limited growth, with solid C favoured"}, "°C": [100, 150, 200, 250, 300, 350, 400], "Ru in a cycle": [0.0091, 0.046, 0.37, 0.48, 0.69, 0.96, 1.1], "Ru from the precursor alone, with no sink for its carbon": [0, 0, 0, 0, 0, 0, 0], "Ru from the precursor alone, if its residues can form solids, and its carbon graphite, with no barrier": [0, 0.061, 2.5, 49, 460, 2900, 14000], "C left in broken ligands by its first dose": [12, 14, 18, 14, 12, 12, 11], "at_150_°C_where_the_cycles_give_no_growth": {"left_on_each_nm2": {"CH*": 12, "H*": 0.56, "CCO*": 0.33, "CHC*": 0.26}, "most_limiting_step": "CH3* + H* → CH4*, in the dose and purge of H2. Its barrier on the bare face is 1.16 eV. Made ten times faster both ways, it raises the growth a few cycles later from 0.046 to 0.28, the most of 17 tried that pile up no residue. Over the last 20 of 200 more cycles the mean growth is 0.28 with that haste, and 0.046 without."}}, "r²SCAN+rVV10": {"outcomes": {"50 to 125 °C": "no growth of Ru, with solid C favoured", "150 to 275 °C": "self-limited growth, with solid C favoured", "300 to 650 °C": "self-limited growth"}, "°C": [100, 150, 200, 250, 300, 350, 400], "Ru in a cycle": [0.012, 0.24, 0.5, 1.0, 1.4, 1.6, 1.6], "Ru from the precursor alone, with no sink for its carbon": [0, 0, 0, 0, 0, 0, 0], "Ru from the precursor alone, if its residues can form solids, and its carbon graphite, with no barrier": [0, 0.011, 0.47, 11, 160, 1400, 8300], "C left in broken ligands by its first dose": [13, 12, 16, 16, 12, 12, 12], "at_125_°C_where_the_cycles_give_no_growth": {"left_on_each_nm2": {"H*": 7.7, "CH*": 6.7, "CO*": 4.9, "CCO*": 0.91}}}, "optB88-vdW": {"outcomes": {"50 to 150 °C": "no growth of Ru, with solid C favoured", "175 to 650 °C": "self-limited growth, with solid C favoured"}, "°C": [100, 150, 200, 250, 300, 350, 400], "Ru in a cycle": [0.025, 0.098, 0.4, 0.57, 1.0, 1.3, 1.4], "Ru from the precursor alone, with no sink for its carbon": [0, 0, 0, 0, 0, 0, 0], "Ru from the precursor alone, if its residues can form solids, and its carbon graphite, with no barrier": [0, 0.21, 8.0, 130, 960, 4900, 22000], "C left in broken ligands by its first dose": [12, 15, 17, 12, 12, 11, 11], "at_150_°C_where_the_cycles_give_no_growth": {"left_on_each_nm2": {"CH*": 9.6, "CCO*": 0.75, "CHC*": 0.64, "H*": 0.062}, "most_limiting_step": "CH3* + H* → CH4*, in the dose and purge of H2. Its barrier on the bare face is 1.06 eV. Made ten times faster both ways, it raises the growth a few cycles later from 0.098 to 0.51, the most of 17 tried that pile up no residue. Over the last 20 of 200 more cycles the mean growth is 0.51 with that haste, and 0.098 without."}}, "RPBE": {"outcomes": {"50 to 650 °C": "no growth of Ru"}, "°C": [100, 150, 200, 250, 300, 350, 400], "Ru in a cycle": [0, 0, 0, 0, 0, 0, 0], "Ru from the precursor alone, with no sink for its carbon": [0, 0, 0, 0, 0, 0, 0], "Ru from the precursor alone, if its residues can form solids, and its carbon graphite, with no barrier": [0, 0, 0, 0, 0, 0, 0], "C left in broken ligands by its first dose": [0, 0, 0, 0, 0, 0, 0], "at_400_°C_where_the_cycles_give_no_growth": {"left_on_each_nm2": {}, "most_limiting_step": "Ru(acac)2(CO)2* → Ru(CH3C(O)CHC(CH2)O)(acac)(CO)2* + H*, in the dose and purge of Ru(acac)2(CO)2. Its barrier on the bare face is 0.06 eV. Made ten times faster both ways, it raises the growth a few cycles later from 1.2e-07 to 2.2e-07, the most of 27 tried that pile up no residue. Over the last 20 of 200 more cycles the mean growth is 2.2e-07 with that haste, and 1.2e-07 without."}}, "rev-vdW-DF2, if every adsorbate crowds every other": {"50 to 175 °C": "no growth of Ru, with solid C favoured", "200 to 650 °C": "self-limited growth, with solid C favoured"}}, "one_simulated_cycle": {"about": "Cycle 4 of rev-vdW-DF2's simulation at 300 °C, on each nm². Only the largest amounts are given.", "doses": [{"dose": "Ru(acac)2(CO)2", "gases_given_off_less_taken_up": {"CO(g)": 4.1, "H2(g)": 3.8, "Ru(acac)2(CO)2(g)": -0.69}, "left_after_its_purge": {"CHC*": 2.5, "C2*": 2.5, "CH*": 1.9, "C*": 0.15}}, {"dose": "H2", "gases_given_off_less_taken_up": {"H2(g)": -5.2, "CH4(g)": 2.0, "C2H4(g)": 1.1}, "left_after_its_purge": {"C2*": 1.5, "CHC*": 1.4, "C*": 1.1, "CH*": 0.95}}]}, "simulated_window_up_to_400_°C": {"rev-vdW-DF2": "none", "r²SCAN+rVV10": "300 to 400 °C", "optB88-vdW": "none", "RPBE": "none", "agreement": "The functionals disagree on whether there is one.", "rev-vdW-DF2, if every adsorbate crowds every other": "none", "what the precursor's own deposition leaves of each window if its carbon can also become graphite with no barrier": {"r²SCAN+rVV10": "none"}, "self-limited growth, without the window's other conditions": {"rev-vdW-DF2": "175 to 400 °C", "r²SCAN+rVV10": "150 to 400 °C", "optB88-vdW": "175 to 400 °C", "RPBE": "none"}}}